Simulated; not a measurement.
{"material": "Nb₃Pt on BP(001)", "family": "metallic compounds on III–V and II–VI semiconductors", "design": {"semiconductor": "BP", "face": "(001)", "contact": "Nb3Pt"}, "name": "Nb₃Pt on BP(001)", "semiconductor": "BP", "semiconductor_face": "(001)", "contact": "Nb3Pt", "contact_structure": "relaxed from COD 1538015", "contact_space_group": "Pm-3n", "spin": "none, so any magnetic order is left out", "terminating_element": null, "segregated_element": null, "method": "Periodic cells of alternating semiconductor and contact, each with two interfaces and its own orientation of the contact, which takes the strain. The learned potential PET-MAD chose each cell's endings and arrangement. Our DFT code then relaxed all but the semiconductor's middle in r²SCAN (PAW, 480 eV). A barrier joins r²SCAN's Fermi level to the bulk's HSE06 band edges through the electrostatic potential in that middle, with spin–orbit coupling in the valence edge. It and the interface energy are means of the cell's two interfaces. The interface energy is against the bulk semiconductor and the strained contact, whose strain energy is the learned potential's, at the chemical potentials given, which are in the middle of any range that is left free, and against the pure element for any added atoms. That with no reservoir has each cell at the potentials that favour it least, of those that the two crystals allow. A relaxation has settled once its forces are under 0.12 eV/Å and the next step promises under 0.03 eV, or once they are under 0.35 eV/Å and two steps have gained under 0.03 eV.", "check_against_measurements": {"summary": "This method failed its comparison with measurements on such contacts. Against 47 published barriers of cleanly laid contacts on III–V crystals, nearly all pure metals and two on an antimony-covered face, it was 0.30 eV off (root mean square), and 0.19 eV too low on average. The difference between two contacts on one crystal was 0.22 eV off, which is worse than the 0.17 eV of predicting none, though the difference between two semiconductors under one metal did beat that. These compounds, the ordered alloys and interface energies are unchecked. So these values are this method's, and aren't known to be a real contact's.", "properties": {}}, "notes": ["with one cell, the barrier is that of the arrangement found, and another search could give a different one", "every interface is clean and at 0 K; the search lets the outer 3 to 4 Å of each crystal mix, which for a reactive metal can take up most or all of the contact, as that may be only 11 Å thick", "the search is short and can miss the lowest arrangement, and the barriers have no image lowering or band bending", "the k-mesh is shifted to leave out the zone's centre, so states at a band's very edge aren't sampled; a negative barrier means that the Fermi level lies in the band, and its size is rough", "VASP supplied the band edges' small steps from the k-mesh to the true extrema, and the spin–orbit shift"], "caution": "Some of these results are doubtful; see the notes after them.", "electron_barrier_eV": 0.87, "hole_barrier_eV": 1.08, "hse06_band_gap_eV": 1.95, "interface_energy_J_per_m2": 1.39, "interface_energy_with_no_reservoir_J_per_m2": 1.89, "values_are": "means over the cells", "cells_without_a_result": 0, "barrier_standard_error_eV": 0.21, "barrier_standard_error_is": "from the difference between a cell's two interfaces", "chemical_potentials_against_the_elements_eV": {"B": -0.48, "P": -0.48, "Nb": -0.3, "Pt": -0.91}, "cells": [{"contact_face": "(100)", "contact_strains_percent": [-2.0, -2.0], "area_angstrom2": 51.3, "formula": "B44Nb35P50Pt12", "electron_barrier_eV": 0.87, "hole_barrier_eV": 1.08, "interface_energy_J_per_m2": 1.39, "rough_electron_barriers_at_the_semiconductors_upper_and_lower_faces_from_the_field_in_its_middle_eV": [0.66, 1.07], "k_mesh": [4, 4, 1], "largest_force_eV_per_angstrom": 0.114, "relaxation_settled": true, "thickest_mixed_layer_angstrom": 0.0, "contact_atoms": 47, "contact_atoms_over_3.6_angstrom_from_the_semiconductors": 32, "structure_from_the_learned_potential": {"lattice_angstrom": [[3.205, 6.409, 0.0], [-6.409, 3.205, 0.0], [-0.466, -1.89, 37.455]], "species": ["Nb", "Nb", "Pt", "Nb", "Nb", "Pt", "Nb", "Nb", "Nb", "Nb", "Pt", "Pt", "Nb", "P", "P", "P", "P", "P", "B", "B", "B", "B", "B", "P", "P", "P", "P", "P", "B", "B", "B", "B", "B", "P", "P", "P", "P", "P", "B", "B", "B", "B", "B", "P", "P", "P", "P", "P", "B", "B", "B", "B", "B", "P", "P", "P", "P", "P", "B", "B", "B", "B", "B", "P", "P", "P", "P", "P", "B", "B", "B", "B", "B", "P", "P", "P", "P", "P", "B", "B", "B", "B", "B", "P", "P", "P", "P", "P", "B", "B", "B", "B", "B", "P", "P", "P", "P", "P", "B", "B", "B", "B", "P", "P", "P", "P", "P", "Nb", "Nb", "Nb", "Nb", "Pt", "Nb", "Nb", "Pt", "Nb", "Nb", "Pt", "Pt", "Nb", "Nb", "Nb", "Nb", "Nb", "Nb", "Nb", "Nb", "Nb", "Nb", "Pt", "Pt", "Nb", "Nb", "Pt", "Pt", "Nb", "Nb", "Nb", "Nb", "Nb", "Nb"], "cartesian_positions_angstrom": [[-1.082, 2.616, -14.577], [-3.525, 1.796, -14.559], [1.715, 6.233, -14.525], [1.34, 3.359, -14.418], [-2.677, 7.323, -14.392], [-3.089, 4.534, -14.36], [-5.497, 3.741, -13.02], [-0.632, 5.41, -12.987], [-2.05, 1.387, -12.08], [2.084, 5.016, -12.05], [0.173, 2.913, -12.043], [-1.559, 7.81, -11.889], [-3.338, 5.286, -11.588], [-4.789, 3.264, -10.378], [-1.643, 3.239, -10.318], [-1.538, 6.294, -10.207], [1.586, 3.454, -10.16], [1.601, 6.435, -10.108], [-3.232, 3.204, -9.12], [-6.363, 3.241, -9.106], [-0.042, 3.25, -9.071], [-3.164, 6.369, -9.068], [0.012, 6.363, -9.01], [-3.173, 8.022, -7.972], [0.013, 1.624, -7.963], [-0.012, 8.015, -7.956], [-3.211, 4.782, -7.93], [-0.014, 4.794, -7.885], [-1.6, 1.607, -6.826], [1.619, 4.801, -6.809], [-1.597, 8.014, -6.805], [-4.809, 4.816, -6.804], [-1.616, 4.8, -6.777], [-4.813, 3.208, -5.672], [1.614, 3.206, -5.667], [1.608, 6.412, -5.682], [-1.604, 3.195, -5.664], [-1.606, 6.412, -5.665], [0.003, 6.409, -4.538], [-3.208, 3.202, -4.534], [-3.202, 6.412, -4.527], [-0.002, 0.002, -4.535], [0.004, 3.205, -4.535], [-3.205, 1.602, -3.399], [-3.205, 4.807, -3.399], [-3.205, 8.012, -3.399], [0.0, 1.602, -3.399], [0.0, 4.807, -3.399], [1.602, 4.807, -2.266], [-1.602, 1.602, -2.266], [-1.602, 4.807, -2.266], [-1.602, 8.012, -2.266], [-4.807, 4.807, -2.266], [1.602, 6.409, -1.133], [-1.602, 3.205, -1.133], [-1.602, 6.409, -1.133], [-4.807, 3.205, -1.133], [1.602, 3.205, -1.133], [-3.205, 6.409, 0.0], [0.0, 0.0, 0.0], [0.0, 3.205, 0.0], [0.0, 6.409, 0.0], [-3.205, 3.205, 0.0], [-3.205, 8.012, 1.133], [0.0, 1.602, 1.133], [0.0, 4.807, 1.133], [-3.205, 1.602, 1.133], [-3.205, 4.807, 1.133], [-1.602, 4.807, 2.266], [-1.602, 8.012, 2.266], [-4.807, 4.807, 2.266], [1.602, 4.807, 2.266], [-1.602, 1.602, 2.266], [-1.602, 6.409, 3.399], [-4.807, 3.205, 3.399], [1.602, 3.205, 3.399], [1.602, 6.409, 3.399], [-1.602, 3.205, 3.399], [-0.0, 3.203, 4.528], [-0.001, 6.41, 4.532], [-3.207, 3.208, 4.532], [-3.202, 6.41, 4.533], [0.0, -0.004, 4.544], [-0.01, 4.801, 5.662], [-3.198, 1.606, 5.66], [-3.204, 4.811, 5.666], [-3.206, 7.999, 5.682], [0.0, 1.612, 5.671], [-4.794, 4.797, 6.796], [1.576, 4.814, 6.802], [-1.604, 1.616, 6.8], [-1.584, 8.003, 6.805], [-1.612, 4.792, 6.811], [-4.81, 3.192, 7.927], [1.524, 3.198, 7.935], [1.615, 6.428, 7.913], [-1.497, 6.378, 7.935], [-1.628, 3.211, 7.982], [-3.206, 9.566, 8.962], [0.075, 6.424, 9.098], [-0.02, 3.198, 9.121], [-3.26, 3.174, 9.144], [-3.185, 6.551, 9.333], [-0.105, 1.305, 10.299], [0.448, 4.882, 10.315], [-0.283, 7.967, 10.33], [-3.466, 4.671, 10.406], [-2.937, 8.417, 10.994], [-1.362, 3.339, 11.112], [1.628, 7.151, 12.397], [-0.79, 6.274, 12.415], [1.245, 4.253, 12.492], [-5.5, 4.7, 12.511], [-3.087, 5.516, 12.72], [-3.659, 2.674, 12.73], [-2.84, 8.307, 13.769], [-1.171, 3.476, 13.784], [-0.376, 1.081, 15.072], [-1.942, 5.92, 15.213], [-4.804, 6.313, 15.124], [0.026, 7.896, 15.142], [0.809, 5.495, 15.017], [-3.974, 3.89, 15.19], [-1.159, 3.484, 16.412], [-2.787, 8.317, 16.412], [-3.158, 5.499, 17.773], [1.653, 7.107, 17.711], [-5.57, 4.701, 17.764], [-0.757, 6.294, 17.773], [1.241, 4.299, 17.719], [-3.569, 2.699, 17.777], [-1.163, 3.503, 19.109], [-2.773, 8.305, 19.088], [-0.349, 1.102, 20.355], [-1.972, 5.906, 20.39], [-4.768, 6.3, 20.401], [0.04, 7.918, 20.339], [0.845, 5.495, 20.31], [-3.953, 3.882, 20.446], [-1.151, 3.504, 21.754], [-2.777, 8.309, 21.715]]}, "structure_relaxed_in_r2scan": {"lattice_angstrom": [[3.205, 6.409, 0.0], [-6.409, 3.205, 0.0], [-0.406, -2.045, 37.457]], "species": ["Nb", "Nb", "Pt", "Nb", "Nb", "Pt", "Nb", "Nb", "Nb", "Nb", "Pt", "Pt", "Nb", "P", "P", "P", "P", "P", "B", "B", "B", "B", "B", "P", "P", "P", "P", "P", "B", "B", "B", "B", "B", "P", "P", "P", "P", "P", "B", "B", "B", "B", "B", "P", "P", "P", "P", "P", "B", "B", "B", "B", "B", "P", "P", "P", "P", "P", "B", "B", "B", "B", "B", "P", "P", "P", "P", "P", "B", "B", "B", "B", "B", "P", "P", "P", "P", "P", "B", "B", "B", "B", "B", "P", "P", "P", "P", "P", "B", "B", "B", "B", "B", "P", "P", "P", "P", "P", "B", "B", "B", "B", "P", "P", "P", "P", "P", "Nb", "Nb", "Nb", "Nb", "Pt", "Nb", "Nb", "Pt", "Nb", "Nb", "Pt", "Pt", "Nb", "Nb", "Nb", "Nb", "Nb", "Nb", "Nb", "Nb", "Nb", "Nb", "Pt", "Pt", "Nb", "Nb", "Pt", "Pt", "Nb", "Nb", "Nb", "Nb", "Nb", "Nb"], "cartesian_positions_angstrom": [[-1.162, 2.679, -14.572], [-3.594, 1.906, -14.528], [1.632, 6.285, -14.476], [1.272, 3.457, -14.515], [-2.749, 7.437, -14.474], [-3.135, 4.638, -14.429], [-5.504, 3.836, -13.014], [-0.784, 5.482, -13.031], [-2.029, 1.285, -12.042], [2.02, 5.017, -12.079], [0.024, 3.037, -12.147], [-1.594, 7.894, -11.966], [-3.523, 5.515, -11.686], [-4.785, 3.304, -10.386], [-1.589, 3.028, -10.223], [-1.526, 6.282, -10.275], [1.541, 3.471, -10.106], [1.618, 6.378, -10.051], [-3.232, 3.214, -9.14], [-6.324, 3.239, -9.082], [-0.042, 3.218, -9.017], [-3.156, 6.384, -9.11], [-0.012, 6.357, -9.013], [-3.16, 8.018, -7.972], [0.026, 1.602, -7.92], [-0.018, 8.006, -7.951], [-3.206, 4.795, -7.953], [-0.03, 4.791, -7.871], [-1.602, 1.6, -6.815], [1.625, 4.805, -6.813], [-1.596, 8.008, -6.795], [-4.791, 4.809, -6.79], [-1.628, 4.798, -6.773], [-4.806, 3.201, -5.664], [1.619, 3.207, -5.668], [1.603, 6.409, -5.674], [-1.605, 3.192, -5.659], [-1.612, 6.405, -5.659], [-0.002, 6.408, -4.536], [-3.203, 3.201, -4.529], [-3.204, 6.415, -4.522], [-0.0, 0.003, -4.535], [0.009, 3.206, -4.535], [-3.205, 1.602, -3.399], [-3.205, 4.807, -3.399], [-3.205, 8.012, -3.399], [0.0, 1.602, -3.399], [0.0, 4.807, -3.399], [1.602, 4.807, -2.266], [-1.602, 1.602, -2.266], [-1.602, 4.807, -2.266], [-1.602, 8.012, -2.266], [-4.807, 4.807, -2.266], [1.602, 6.409, -1.133], [-1.602, 3.205, -1.133], [-1.602, 6.409, -1.133], [-4.807, 3.205, -1.133], [1.602, 3.205, -1.133], [-3.205, 6.409, 0.0], [0.0, 0.0, 0.0], [0.0, 3.205, 0.0], [0.0, 6.409, 0.0], [-3.205, 3.205, 0.0], [-3.205, 8.012, 1.133], [0.0, 1.602, 1.133], [0.0, 4.807, 1.133], [-3.205, 1.602, 1.133], [-3.205, 4.807, 1.133], [-1.602, 4.807, 2.266], [-1.602, 8.012, 2.266], [-4.807, 4.807, 2.266], [1.602, 4.807, 2.266], [-1.602, 1.602, 2.266], [-1.602, 6.409, 3.399], [-4.807, 3.205, 3.399], [1.602, 3.205, 3.399], [1.602, 6.409, 3.399], [-1.602, 3.205, 3.399], [-0.0, 3.202, 4.529], [0.002, 6.41, 4.531], [-3.206, 3.211, 4.533], [-3.204, 6.414, 4.532], [-0.003, -0.002, 4.542], [-0.006, 4.797, 5.659], [-3.193, 1.605, 5.66], [-3.205, 4.818, 5.667], [-3.207, 8.001, 5.681], [-0.0, 1.608, 5.673], [-4.797, 4.801, 6.799], [1.576, 4.813, 6.803], [-1.601, 1.617, 6.809], [-1.582, 8.006, 6.794], [-1.61, 4.798, 6.802], [-4.798, 3.187, 7.917], [1.525, 3.199, 7.94], [1.613, 6.422, 7.924], [-1.49, 6.385, 7.917], [-1.621, 3.223, 7.988], [-3.189, 9.562, 8.947], [0.058, 6.437, 9.11], [-0.014, 3.257, 9.129], [-3.261, 3.19, 9.135], [-3.177, 6.529, 9.333], [-0.092, 1.264, 10.273], [0.415, 4.927, 10.358], [-0.332, 7.985, 10.326], [-3.47, 4.665, 10.409], [-2.94, 8.371, 11.021], [-1.368, 3.239, 11.048], [1.62, 7.07, 12.37], [-0.828, 6.172, 12.408], [1.231, 4.192, 12.556], [-5.535, 4.615, 12.494], [-3.145, 5.443, 12.733], [-3.662, 2.589, 12.698], [-2.836, 8.218, 13.812], [-1.212, 3.462, 13.798], [-0.394, 1.024, 15.043], [-1.914, 5.873, 15.218], [-4.809, 6.249, 15.104], [0.022, 7.829, 15.112], [0.809, 5.44, 15.065], [-3.973, 3.832, 15.168], [-1.174, 3.384, 16.429], [-2.796, 8.273, 16.438], [-3.171, 5.43, 17.72], [1.634, 7.033, 17.728], [-5.592, 4.639, 17.701], [-0.772, 6.229, 17.748], [1.235, 4.226, 17.767], [-3.584, 2.616, 17.781], [-1.178, 3.446, 19.076], [-2.77, 8.227, 19.07], [-0.367, 1.038, 20.302], [-1.986, 5.837, 20.37], [-4.765, 6.235, 20.38], [0.038, 7.853, 20.351], [0.824, 5.433, 20.346], [-3.982, 3.82, 20.376], [-1.13, 3.429, 21.712], [-2.805, 8.259, 21.701]]}}], "notes_on_the_results": {"notes": ["in cell 1 the two interfaces together are rich in the semiconductor's anions, as the search could choose among a face's endings and add atoms; a real contact with fewer to draw on could have another barrier", "the search could add or remove atoms at the chemical potentials given, as if from a reservoir, and the interface energy includes what that gained; had the two crystals been their only source, with pure elements left over, the same cells would give 1.89 J/m², or less if those elements reacted in turn"]}, "run_times": ["structure search with the learned potential PET-MAD (141 atoms): 613 s on 16 vCPUs (Intel Xeon).", "r²SCAN relaxation in our DFT code (141 atoms): 347 s on 16 vCPUs (Intel Xeon).", "r²SCAN single point in our DFT code (141 atoms): 306 s on 16 vCPUs (AMD EPYC)."]}